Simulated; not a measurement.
{"formula": "CuAlBr4", "space_group": "P-42c", "property": "Seebeck coefficient against doping and temperature", "of": {"carriers": "electrons"}, "method": {"name": "Boltzmann equation at a constant relaxation time, on HSE06's bands with spin–orbit coupling, as our own script fitted them to its levels and r²SCAN's", "program": "The DFT code and BoltzTraP2 26.3.1", "known_error": "In our only tests with gaps over 1 eV in r²SCAN, on three oxides and TiCoSb, whose gaps reach 2.2 eV, it fell short of all 14 measured coefficients, typically by a third."}, "notes": ["BoltzTraP2 interpolated the bands from 72 k-points that symmetry leaves distinct, and misses further points near the edges by about 3 meV.", "Each mass is that of one parabolic band with as many electrons and the same conductivity or Seebeck coefficient.", "The values without an axis are for grains of all orientations side by side.", "While one sign of carrier conducts, the coefficient depends on how the relaxation time changes with energy, and not on its length. The second set of values has scattering in proportion to the density of states, which in doped crystals missed measurements by more, nearly always falling short, and sometimes had the wrong sign.", "The highest power factor is sought among the dopings of 10¹⁷ to 10²¹ per cm³ that give the coefficient the carriers' own sign, and leave the Fermi level within 0.5 eV of the gap.", "Doping only moves the Fermi level in the static crystal's bands, which is crude at 10²¹ per cm³. Phonon drag and polarons are left out, and whether the crystal can be so doped or so heated isn't calculated.", "The remaining notes are on the crystal's structure and ground state.", "r²SCAN+rVV10 puts Cu's and Ag's filled d levels too high, so such a compound's gap is typically 1 to 2 eV too narrow, and can close."], "caution": "Some of these results are doubtful; see the notes after them.", "structure": {"cell": {"a": 5.617, "c": 10.573}, "sites": [["Cu", "2e", 0, 0, 0], ["Al", "2b", 0.5, 0, 0.25], ["Br", "8n", 0.2479, 0.265, 0.6267]], "relaxed_in": "r²SCAN+rVV10", "starting_structure": "a measured one from the Crystallography Open Database"}, "values": {"net_doping_per_cm3": [1e+18, 1e+19, 1e+20, 1e+21], "seebeck_coefficient_microvolt_per_K": {"300 K": [-350, -165, -46, null], "600 K": [-440, -247, -90, null], "900 K": [-495, -299, -127, null]}, "seebeck_coefficient_with_scattering_by_density_of_states_microvolt_per_K": {"300 K": [-300, -125, -24, null], "600 K": [-389, -198, -52, null], "900 K": [-440, -246, -80, null]}, "seebeck_coefficient_by_axis_microvolt_per_K": {"a": {"300 K": [-350, -166, -47, null], "600 K": [-441, -248, -91, null], "900 K": [-495, -300, -127, null]}, "c": {"300 K": [-350, -165, -45, null], "600 K": [-439, -246, -89, null], "900 K": [-494, -298, -128, null]}}, "conductivity_over_relaxation_time_1e18_per_ohm_m_s": {"300 K": [0.084, 0.83, 7.4, null], "600 K": [0.08, 0.79, 7.2, null], "900 K": [0.076, 0.76, 7.0, null]}, "conductivity_over_relaxation_time_by_axis_1e18_per_ohm_m_s": {"a": {"300 K": [0.083, 0.82, 7.4, null], "600 K": [0.08, 0.79, 7.3, null], "900 K": [0.076, 0.75, 7.0, null]}, "c": {"300 K": [0.086, 0.84, 7.4, null], "600 K": [0.081, 0.81, 7.2, null], "900 K": [0.077, 0.76, 7.0, null]}}, "fermi_level_above_the_conduction_band_bottom_eV": {"300 K": [-0.04, 0.04, 0.22, null], "600 K": [-0.13, 0.0, 0.21, null], "900 K": [-0.25, -0.06, 0.19, null]}, "conductivity_mass_in_electron_masses": {"300 K": [0.34, 0.34, 0.38, null], "600 K": [0.35, 0.35, 0.39, null], "900 K": [0.37, 0.37, 0.4, null]}, "seebeck_mass_in_electron_masses": {"300 K": [0.33, 0.33, 0.34, null], "600 K": [0.33, 0.33, 0.34, null], "900 K": [0.34, 0.34, 0.35, null]}, "highest_power_factor_over_relaxation_time_1e10_W_per_m_K2_s": {"300 K": 2.3, "600 K": 6.3, "900 K": 11}, "doping_at_that_power_factor_per_cm3": {"300 K": 2e+19, "600 K": 4e+19, "900 K": 9e+19}, "seebeck_coefficient_at_that_power_factor_microvolt_per_K": {"300 K": -131, "600 K": -136, "900 K": -134}, "gap_of_these_bands_eV": 3.98}, "ground_state": {"method": "r²SCAN+rVV10", "program": "dft", "energy_above_hull_meV_per_atom": 0, "magnetic_order": "none"}, "notes_on_the_results": {"notes": ["The bands are r²SCAN's, corrected by a fit to HSE06's own levels at 48 k-points. Near the edges the fit misses a point that is left out of it by about 11 meV, on average.", "The bands have a gap of 3.98 eV, against a gap of 2.75 eV in r²SCAN with spin–orbit coupling.", "Within 0.3 eV of their bottom, the conduction bands have minima at Γ (one valley). Near the valence band's top the fit misses one of HSE06's own levels by 52 meV.", "A null Seebeck coefficient at one doping is where the Fermi level would lie over 0.5 eV beyond the gap, which wasn't calculated."]}, "run_times": {"this_property": ["r²SCAN single point, 2 runs (12 atoms): 8 s (36 k-points) and 15 s (128 k-points) on 4 vCPUs (AMD EPYC).", "r²SCAN single point with band energies, 2 runs (12 atoms, 36 k-points): 6 s (bands at 6 k-points) and 17 s (bands at 43 k-points) on 4 vCPUs (AMD EPYC).", "r²SCAN+SOC single point with band energies, 6 runs (12 atoms, 36 k-points): from 7 s (bands at 3 k-points) to 22 s (bands at 60 k-points) on 16 vCPUs (AMD EPYC), summing to 82 s.", "Gaussian-process model of a hybrid's correction to the bands, 4 runs: 1 to 2 s each on 4 vCPUs (AMD EPYC), summing to 5 s.", "HSE06+SOC single point with band energies, 3 runs (12 atoms, 18 k-points, light settings): from 1.7 min (bands at 12 k-points) to 3.1 min (bands at 18 k-points) on 16 vCPUs (AMD EPYC), summing to 7.5 min.", "BoltzTraP2, band interpolation and Boltzmann transport (12 atoms, 24 bands, 72 irreducible k-points): 5 s on 4 vCPUs (AMD EPYC).", "BoltzTraP2, band interpolation and search for valleys (12 atoms, 24 bands, 72 irreducible k-points): 3 s on 4 vCPUs (AMD EPYC).", "Together these used 2.4 vCPU-hours."]}}